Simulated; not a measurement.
{"formula": "YCrSe3", "space_group": "Pnma", "property": "relaxed structure and formation energy", "method": {"name": "r²SCAN", "program": "dft", "known_error": "On compounds other than oxides and halides in our tests, it missed measured formation enthalpies by 0.06 eV per atom and volumes by 1.6% on average. Its competing phases and elements may have used any of our builds. Put on one zero, their energies agreed within 0.13 meV per atom in nine of ten, but about one magnetic run in fifty ended in another state."}, "notes": ["The hull is built from a list of measured and predicted phases of these elements, in the same method. Most of those were relaxed by a learned potential and then loosely by DFT, which in a few left the potential's cell as it was.", "In our tests the cohesive energies of 22 transition metals missed by 0.4 eV per atom on average, and a compound carries its elements' errors in proportion.", "A label such as Se1 counts that element's sites, in the structure's order.", "Our list of phases has no other structure of this formula, so none was compared.", "r²SCAN can choose the wrong magnetic order, or give one to a crystal that really has none."], "caution": "Some of these results are doubtful; see the notes after them.", "structure": {"cell": {"a": 8.467, "b": 3.861, "c": 13.184}, "sites": [["Y", "4c", 0.0586, 0.25, 0.1744], ["Cr", "4c", 0.3313, 0.25, 0.9553], ["Se", "4c", 0.1995, 0.25, 0.7841], ["Se", "4c", 0.3472, 0.25, 0.5165], ["Se", "4c", 0.5042, 0.25, 0.1077]], "relaxed_in": "r²SCAN", "before_relaxation": {"source": "a guess, made by putting other elements into another crystal's structure, and relaxing or resizing it with learned potentials", "space_group": "Pnma", "cell": {"a": 8.044, "b": 3.897, "c": 13.488}, "sites": [["Y", "4c", 0.0964, 0.25, 0.1726], ["Cr", "4c", 0.3374, 0.25, 0.9507], ["Se", "4c", 0.1873, 0.25, 0.7881], ["Se", "4c", 0.3456, 0.25, 0.5103], ["Se", "4c", 0.489, 0.25, 0.1113]]}}, "values": {"formation_energy_eV_per_atom": -1.461, "energy_above_hull_meV_per_atom": 55, "cohesive_energy_eV_per_atom": 4.5, "band_gap_eV": 0.47, "gap_is_direct": true, "least_direct_gap_eV": 0.47, "density_g_per_cm3": 5.82, "volume_Å3_per_atom": 21.55, "magnetic_order": "antiferromagnetic", "kind_of_order_is_decided_in_this_method": false, "net_moment_μB_per_formula_unit": 0.0, "dimensions_of_bonding": 3, "is_polar": false, "nearest_neighbours_Å": {"Cr–Se": 2.49, "Y–Se": 2.91}, "neighbours": {"Y": "8 Se at 2.91 to 3.16 Å [1 more Se at 3.87 Å]", "Cr": "6 Se (1 at 2.49, 3 at 2.52 and 2 at 2.58 Å) [CrSe₆ octahedron, angles 82 to 100°]", "Se1": "1 Cr at 2.52 Å and 4 Y (2 at 2.97 and 2 at 3.16 Å)", "Se2": "2 Cr at 2.58 Å (97° apart) and 3 Y (2 at 2.95 and 1 at 3.09 Å)", "Se3": "3 Cr (1 at 2.49 and 2 at 2.52 Å) and 1 Y at 2.91 Å"}, "shortest_distances_of_other_pairs_Å": {"Cr–Cr": 3.64, "Y–Cr": 3.7, "Y–Y": 3.86}, "lowest_mixture_of_other_formulas": [{"formula": "Cr2Se3", "space_group": "R-3", "share_of_atoms": 0.5, "formation_energy_eV_per_atom": -0.834, "structure_is_from": "the Materials Project"}, {"formula": "Y2Se3", "space_group": "Fddd", "share_of_atoms": 0.5, "formation_energy_eV_per_atom": -2.198, "structure_is_from": "the Materials Project"}], "energy_above_that_mixture_meV_per_atom": 55}, "notes_on_the_results": {"notes": ["DFT reaches this structure both by itself and after a learned potential has taken the relaxation's first steps. No distortion of lower symmetry was looked for, except any that an order of spins or orbitals brings, so the crystal may be unstable against one.", "Through its 8 Se, Y shares faces with 2 Y, edges with 4 Y and 5 Cr, and corners with 4 Y and 3 Cr. Through its 6 Se, Cr shares edges with 5 Y and 4 Cr, and corners with 3 Y.", "The formation energy is relative to hcp Y (ferromagnetic in r²SCAN, unlike the real metal; the moments lower that metal by about 40 meV per Y atom), antiferromagnetic bcc Cr and trigonal Se.", "The magnetic order is undecided, since the lowest states are too close to rank with confidence.", "The gap depends on the order: in r²SCAN and on the same k-points, another state, with a net moment of 3.0 μB per formula unit, has a gap that is 0.23 eV narrower.", "The band gap is direct, at Γ.", "Without a U, the gap in r²SCAN of a compound with moments on an open d shell can be several times too narrow."]}, "run_times": {"relaxation_and_ground_state": ["The learned potential PET-OMat, first guess at the structure, which DFT may not use (20 atoms): 13 s on 4 vCPUs (AMD EPYC).", "r²SCAN single point, 7 runs (20 atoms): from 18 s (48 k-points, light settings) to 42 s (48 k-points, spin-polarised, light settings) on 4 vCPUs (AMD EPYC), summing to 3.7 min.", "r²SCAN single point, 14 runs (spin-polarised): from 12 s (20 atoms, 48 k-points, light settings) to 1.7 min (80 atoms, 16 k-points, light settings) on 16 vCPUs (AMD EPYC), summing to 6.2 min.", "r²SCAN relaxation, 2 runs (20 atoms, spin-polarised, 7 steps): 25 s (24 k-points) and 36 s (48 k-points) on 16 vCPUs (AMD EPYC).", "r²SCAN single point with band energies, 2 runs (20 atoms, 84 k-points, spin-polarised): 26 s (bands at 5 k-points) and 51 s (bands at 111 k-points) on 16 vCPUs (AMD EPYC).", "Together these used 2.5 vCPU-hours."]}}